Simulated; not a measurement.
{"material": "amorphous Zr₀.₈Nb₀.₂O₂.₁ on 4H-SiC", "family": "amorphous insulators on GaN and silicon carbide", "design": {"channel": "4H-SiC", "host": "Zr", "guest": "Nb", "share": 0.2, "nitrogen": 0}, "what": "one periodic stack of amorphous Zr₀.₈Nb₀.₂O₂.₁ and 4H-SiC(0001), with two interfaces", "formula": "Nb6Zr24C120H24O75Si120", "method": "Quenched from the melt with the learned potential PET-MAD, and partly relaxed in r²SCAN with the channel's inner planes held. The barriers use this stack's line-up, HSE06 edges for the channel, and dielectric-dependent PBE0 edges for the vibrating glass. The channel is two mirrored halves, whose backs are capped with hydrogen and face each other across a gap.", "check_against_measurements": {"summary": "Barriers for holes were compared with 18 photoemission values from three groups, mostly of simple oxides on GaN. A change of insulator within one group's values was 0.63 eV off, against 1.03 eV for predicting no change, but among the metal oxides alone it was hardly better than predicting no change. Barriers for electrons failed the same check (1.6 eV off, no better than no change), and oxynitrides, the interface's own dipole and the other properties are unchecked.", "properties": {"barrier for holes": {"bar": "missed, with an error in a change of 0.63 eV, where 0.5 was allowed and predicting no change gives 1.03", "least_change_taken_as_resolved": "0.65 eV"}}, "failed": {"barrier for electrons": "an error in a change of 1.63 eV, against a bar of 0.50 and 1.60 for predicting no change"}}, "known_limit": "Against 12 measured cases on GaN and SiC, ten of this method's conduction edges were within about 0.8 eV, as often high as low. MgO's was about 3 eV too low, and that of an oxide of Al and Ti 1.5 eV too high. So a change in the barrier for electrons between insulators was no better than predicting none.", "caveats": ["By our own rule, a cell is partly crystallised if its cations' strongest Bragg peak is over half a perfect crystal's. Glassy ones have 0.15 to 0.4 of it, and some lie between.", "The hybrid's gaps of these glasses can miss those of real films by about 2 eV either way. Silica's is 9.9 eV against a measured 8.9 (Afanas'ev and Stesmans, 2000), and MgO's barriers on GaN are 2.3 eV for holes and 0.1 for electrons, against a measured 1.2 and 2.8 (Supardan and colleagues, 2019)."], "quench_ps": 13.8, "partly_crystallised": false, "strongest_bragg_peak_of_the_cations": 0.305, "barriers_ev": {"electrons": -0.108, "holes": 2.245}, "r2scan_gap_at_one_k_point_ev": 1.915, "largest_force_left_ev_angstrom": 0.074, "structure_from_learned_potential": {"lattice_angstrom": [[9.228, 5.328, 0.0], [-9.228, 5.328, 0.0], [0.0, 0.0, 43.538]], "sites_fractional": [["Si", 0.0018, 0.5015, 0.6295], ["Si", 0.1683, 0.8295, 0.6299], ["Si", 0.0021, 0.9965, 0.6326], ["Si", 0.1684, 0.3345, 0.6303], ["Si", 0.3336, 0.6661, 0.6283], ["Si", 0.3332, 0.1646, 0.6303], ["Si", 0.4963, 0.5017, 0.6273], ["Si", 0.6715, 0.8329, 0.6315], ["Si", 0.501, 0.0, 0.6302], ["Si", 0.6663, 0.33, 0.6279], ["Si", 0.8276, 0.6591, 0.63], ["Si", 0.8329, 0.1678, 0.6316], ["C", 0.1668, 0.6659, 0.6144], ["C", 0.3333, 0.9981, 0.6155], ["C", 0.1657, 0.1639, 0.6166], ["C", 0.3312, 0.4992, 0.6134], ["C", 0.5041, 0.8343, 0.6163], ["C", 0.4989, 0.3326, 0.6153], ["C", 0.667, 0.6665, 0.6147], ["C", 0.8373, 0.0015, 0.6173], ["C", 0.667, 0.1646, 0.6147], ["C", 0.8333, 0.4979, 0.615], ["C", 0.9983, 0.8289, 0.6168], ["C", 0.9996, 0.333, 0.6164], ["Si", 0.1665, 0.6666, 0.5714], ["Si", 0.3332, 0.9995, 0.572], ["Si", 0.1659, 0.1657, 0.5725], ["Si", 0.3327, 0.4998, 0.571], ["Si", 0.5013, 0.8338, 0.5722], ["Si", 0.4993, 0.3328, 0.5716], ["Si", 0.667, 0.6672, 0.5716], ["Si", 0.8344, 0.0006, 0.5728], ["Si", 0.6669, 0.166, 0.5716], ["Si", 0.8335, 0.4999, 0.5715], ["Si", 0.9995, 0.8328, 0.5724], ["Si", 0.9997, 0.3331, 0.5723], ["C", 0.1667, 0.5, 0.5573], ["C", 0.3333, 0.8333, 0.5573], ["C", 0.1667, 1.0, 0.5573], ["C", 0.3333, 0.3333, 0.5573], ["C", 0.5, 0.6667, 0.5573], ["C", 0.5, 0.1667, 0.5573], ["C", 0.6667, 0.5, 0.5573], ["C", 0.8333, 0.8333, 0.5573], ["C", 0.6667, 1.0, 0.5573], ["C", 0.8333, 0.3333, 0.5573], ["C", 0.0, 0.6667, 0.5573], ["C", 0.0, 0.1667, 0.5573], ["Si", 0.1667, 0.5, 0.5138], ["Si", 0.3333, 0.8333, 0.5138], ["Si", 0.1667, 1.0, 0.5138], ["Si", 0.3333, 0.3333, 0.5138], ["Si", 0.5, 0.6667, 0.5138], ["Si", 0.5, 0.1667, 0.5138], ["Si", 0.6667, 0.5, 0.5138], ["Si", 0.8333, 0.8333, 0.5138], ["Si", 0.6667, 1.0, 0.5138], ["Si", 0.8333, 0.3333, 0.5138], ["Si", 0.0, 0.6667, 0.5138], ["Si", 0.0, 0.1667, 0.5138], ["C", 0.1667, 0.6667, 0.4993], ["C", 0.3333, 0.0, 0.4993], ["C", 0.1667, 0.1667, 0.4993], ["C", 0.3333, 0.5, 0.4993], ["C", 0.5, 0.8333, 0.4993], ["C", 0.5, 0.3333, 0.4993], ["C", 0.6667, 0.6667, 0.4993], ["C", 0.8333, 0.0, 0.4993], ["C", 0.6667, 0.1667, 0.4993], ["C", 0.8333, 0.5, 0.4993], ["C", 0.0, 0.8333, 0.4993], ["C", 0.0, 0.3333, 0.4993], ["Si", 0.1667, 0.6667, 0.4559], ["Si", 0.3333, 0.0, 0.4559], ["Si", 0.1667, 0.1667, 0.4559], ["Si", 0.3333, 0.5, 0.4559], ["Si", 0.5, 0.8333, 0.4559], ["Si", 0.5, 0.3333, 0.4559], ["Si", 0.6667, 0.6667, 0.4559], ["Si", 0.8333, 0.0, 0.4559], ["Si", 0.6667, 0.1667, 0.4559], ["Si", 0.8333, 0.5, 0.4559], ["Si", 0.0, 0.8333, 0.4559], ["Si", 0.0, 0.3333, 0.4559], ["C", 1.0, 0.5, 0.4416], ["C", 0.1667, 0.8333, 0.4416], ["C", 0.0, 0.0, 0.4416], ["C", 0.1667, 0.3333, 0.4416], ["C", 0.3333, 0.6667, 0.4416], ["C", 0.3333, 0.1667, 0.4416], ["C", 0.5, 0.5, 0.4416], ["C", 0.6667, 0.8333, 0.4416], ["C", 0.5, 1.0, 0.4416], ["C", 0.6667, 0.3333, 0.4416], ["C", 0.8333, 0.6667, 0.4416], ["C", 0.8333, 0.1667, 0.4416], ["Si", 1.0, 0.5, 0.3981], ["Si", 0.1667, 0.8333, 0.3981], ["Si", 0.0, 0.0, 0.3981], ["Si", 0.1667, 0.3333, 0.3981], ["Si", 0.3333, 0.6667, 0.3981], ["Si", 0.3333, 0.1667, 0.3981], ["Si", 0.5, 0.5, 0.3981], ["Si", 0.6667, 0.8333, 0.3981], ["Si", 0.5, 1.0, 0.3981], ["Si", 0.6667, 0.3333, 0.3981], ["Si", 0.8333, 0.6667, 0.3981], ["Si", 0.8333, 0.1667, 0.3981], ["C", 0.1667, 0.6667, 0.3836], ["C", 0.3333, 0.0, 0.3836], ["C", 0.1667, 0.1667, 0.3836], ["C", 0.3333, 0.5, 0.3836], ["C", 0.5, 0.8333, 0.3836], ["C", 0.5, 0.3333, 0.3836], ["C", 0.6667, 0.6667, 0.3836], ["C", 0.8333, 0.0, 0.3836], ["C", 0.6667, 0.1667, 0.3836], ["C", 0.8333, 0.5, 0.3836], ["C", 0.0, 0.8333, 0.3836], ["C", 0.0, 0.3333, 0.3836], ["H", 0.1667, 0.6667, 0.359], ["H", 0.3333, 0.0, 0.359], ["H", 0.1667, 0.1667, 0.359], ["H", 0.3333, 0.5, 0.359], ["H", 0.5, 0.8333, 0.359], ["H", 0.5, 0.3333, 0.359], ["H", 0.6667, 0.6667, 0.359], ["H", 0.8333, 0.0, 0.359], ["H", 0.6667, 0.1667, 0.359], ["H", 0.8333, 0.5, 0.359], ["H", 0.0, 0.8333, 0.359], ["H", 0.0, 0.3333, 0.359], ["Si", 0.0041, 0.5028, 0.9997], ["Si", 0.1667, 0.8359, 0.0007], ["Si", 0.0052, 0.0058, 0.001], ["Si", 0.1697, 0.3356, 0.0004], ["Si", 0.3334, 0.6688, 0.9998], ["Si", 0.332, 0.1688, 0.0006], ["Si", 0.503, 0.5027, 0.0001], ["Si", 0.6718, 0.8401, 0.9985], ["Si", 0.4984, 0.9995, 0.998], ["Si", 0.6658, 0.3392, 0.9994], ["Si", 0.8367, 0.6721, 0.0008], ["Si", 0.8346, 0.1684, 0.999], ["C", 0.168, 0.6684, 0.0148], ["C", 0.335, 0.0018, 0.014], ["C", 0.1686, 0.1715, 0.0159], ["C", 0.3356, 0.5033, 0.014], ["C", 0.502, 0.8351, 0.0133], ["C", 0.5003, 0.3359, 0.0149], ["C", 0.6686, 0.6716, 0.0137], ["C", 0.8353, 0.0038, 0.0144], ["C", 0.6664, 0.1689, 0.0123], ["C", 0.8363, 0.5025, 0.014], ["C", 0.0019, 0.8373, 0.0153], ["C", 0.0009, 0.335, 0.0136], ["Si", 0.1668, 0.6668, 0.0579], ["Si", 0.3339, 0.0003, 0.0575], ["Si", 0.167, 0.1676, 0.0583], ["Si", 0.3338, 0.5005, 0.0576], ["Si", 0.5004, 0.8337, 0.0572], ["Si", 0.5, 0.3338, 0.0579], ["Si", 0.6669, 0.6679, 0.0575], ["Si", 0.8334, 0.0005, 0.0576], ["Si", 0.6663, 0.1668, 0.0569], ["Si", 0.834, 0.5003, 0.0576], ["Si", 0.0004, 0.8341, 0.0581], ["Si", 0.9999, 0.3333, 0.0575], ["C", 0.1667, 0.5, 0.0722], ["C", 0.3333, 0.8333, 0.0722], ["C", 0.1667, 1.0, 0.0722], ["C", 0.3333, 0.3333, 0.0722], ["C", 0.5, 0.6667, 0.0722], ["C", 0.5, 0.1667, 0.0722], ["C", 0.6667, 0.5, 0.0722], ["C", 0.8333, 0.8333, 0.0722], ["C", 0.6667, 1.0, 0.0722], ["C", 0.8333, 0.3333, 0.0722], ["C", 0.0, 0.6667, 0.0722], ["C", 0.0, 0.1667, 0.0722], ["Si", 0.1667, 0.5, 0.1157], ["Si", 0.3333, 0.8333, 0.1157], ["Si", 0.1667, 1.0, 0.1157], ["Si", 0.3333, 0.3333, 0.1157], ["Si", 0.5, 0.6667, 0.1157], ["Si", 0.5, 0.1667, 0.1157], ["Si", 0.6667, 0.5, 0.1157], ["Si", 0.8333, 0.8333, 0.1157], ["Si", 0.6667, 1.0, 0.1157], ["Si", 0.8333, 0.3333, 0.1157], ["Si", 0.0, 0.6667, 0.1157], ["Si", 0.0, 0.1667, 0.1157], ["C", 0.1667, 0.6667, 0.1301], ["C", 0.3333, 0.0, 0.1301], ["C", 0.1667, 0.1667, 0.1301], ["C", 0.3333, 0.5, 0.1301], ["C", 0.5, 0.8333, 0.1301], ["C", 0.5, 0.3333, 0.1301], ["C", 0.6667, 0.6667, 0.1301], ["C", 0.8333, 0.0, 0.1301], ["C", 0.6667, 0.1667, 0.1301], ["C", 0.8333, 0.5, 0.1301], ["C", 0.0, 0.8333, 0.1301], ["C", 0.0, 0.3333, 0.1301], ["Si", 0.1667, 0.6667, 0.1735], ["Si", 0.3333, 0.0, 0.1735], ["Si", 0.1667, 0.1667, 0.1735], ["Si", 0.3333, 0.5, 0.1735], ["Si", 0.5, 0.8333, 0.1735], ["Si", 0.5, 0.3333, 0.1735], ["Si", 0.6667, 0.6667, 0.1735], ["Si", 0.8333, 0.0, 0.1735], ["Si", 0.6667, 0.1667, 0.1735], ["Si", 0.8333, 0.5, 0.1735], ["Si", 0.0, 0.8333, 0.1735], ["Si", 0.0, 0.3333, 0.1735], ["C", 1.0, 0.5, 0.1878], ["C", 0.1667, 0.8333, 0.1878], ["C", 0.0, 0.0, 0.1878], ["C", 0.1667, 0.3333, 0.1878], ["C", 0.3333, 0.6667, 0.1878], ["C", 0.3333, 0.1667, 0.1878], ["C", 0.5, 0.5, 0.1878], ["C", 0.6667, 0.8333, 0.1878], ["C", 0.5, 1.0, 0.1878], ["C", 0.6667, 0.3333, 0.1878], ["C", 0.8333, 0.6667, 0.1878], ["C", 0.8333, 0.1667, 0.1878], ["Si", 1.0, 0.5, 0.2313], ["Si", 0.1667, 0.8333, 0.2313], ["Si", 0.0, 0.0, 0.2313], ["Si", 0.1667, 0.3333, 0.2313], ["Si", 0.3333, 0.6667, 0.2313], ["Si", 0.3333, 0.1667, 0.2313], ["Si", 0.5, 0.5, 0.2313], ["Si", 0.6667, 0.8333, 0.2313], ["Si", 0.5, 1.0, 0.2313], ["Si", 0.6667, 0.3333, 0.2313], ["Si", 0.8333, 0.6667, 0.2313], ["Si", 0.8333, 0.1667, 0.2313], ["C", 0.1667, 0.6667, 0.2458], ["C", 0.3333, 0.0, 0.2458], ["C", 0.1667, 0.1667, 0.2458], ["C", 0.3333, 0.5, 0.2458], ["C", 0.5, 0.8333, 0.2458], ["C", 0.5, 0.3333, 0.2458], ["C", 0.6667, 0.6667, 0.2458], ["C", 0.8333, 0.0, 0.2458], ["C", 0.6667, 0.1667, 0.2458], ["C", 0.8333, 0.5, 0.2458], ["C", 0.0, 0.8333, 0.2458], ["C", 0.0, 0.3333, 0.2458], ["H", 0.1667, 0.6667, 0.2704], ["H", 0.3333, 0.0, 0.2704], ["H", 0.1667, 0.1667, 0.2704], ["H", 0.3333, 0.5, 0.2704], ["H", 0.5, 0.8333, 0.2704], ["H", 0.5, 0.3333, 0.2704], ["H", 0.6667, 0.6667, 0.2704], ["H", 0.8333, 0.0, 0.2704], ["H", 0.6667, 0.1667, 0.2704], ["H", 0.8333, 0.5, 0.2704], ["H", 0.0, 0.8333, 0.2704], ["H", 0.0, 0.3333, 0.2704], ["Zr", 0.7391, 0.2203, 0.8039], ["O", 0.805, 0.6367, 0.6683], ["O", 0.7108, 0.8014, 0.8636], ["O", 0.1727, 0.824, 0.668], ["O", 0.161, 0.724, 0.8437], ["Zr", 0.4479, 0.8294, 0.74], ["O", 0.1166, 0.6016, 0.7914], ["O", 0.1565, 0.8227, 0.9635], ["O", 0.6025, 0.5831, 0.8973], ["Zr", 0.3219, 0.518, 0.6953], ["O", 0.5206, 0.7584, 0.781], ["O", 0.999, 0.4388, 0.8982], ["O", 0.7153, 0.5967, 0.7267], ["O", 0.2161, 0.0458, 0.9018], ["Zr", 0.6715, 0.4448, 0.7636], ["O", 0.1293, 0.2108, 0.8404], ["O", 0.22, 0.6601, 0.7223], ["O", 0.2625, 0.0218, 0.8458], ["O", 0.34, 0.9595, 0.7284], ["O", 0.8103, 0.8882, 0.7382], ["O", 0.6863, 0.028, 0.8271], ["O", 0.9012, 0.2487, 0.7762], ["O", 0.6635, 0.3266, 0.6658], ["Zr", 0.2913, 0.3184, 0.7523], ["O", 0.3958, 0.3162, 0.9146], ["O", 0.8349, 0.1615, 0.9607], ["O", 0.3606, 0.8614, 0.7838], ["O", 0.0065, 0.5205, 0.6674], ["Zr", 0.8117, 0.6878, 0.8759], ["Zr", 0.3392, 0.3763, 0.8212], ["Zr", 0.3255, 0.0262, 0.7719], ["Zr", 0.1682, 0.1542, 0.9326], ["O", 0.488, 0.9785, 0.9603], ["Zr", 0.4123, 0.1812, 0.88], ["O", 0.9292, 0.0285, 0.912], ["Zr", 0.0784, 0.0158, 0.8181], ["O", 0.5148, 0.5042, 0.9625], ["O", 0.251, 0.4564, 0.7854], ["Nb", 0.059, 0.6453, 0.7022], ["O", 0.8292, 0.5408, 0.8503], ["Nb", 0.7744, 0.0182, 0.929], ["O", 0.5076, 0.0145, 0.6679], ["Nb", 0.5986, 0.0121, 0.8641], ["O", 0.5871, 0.8823, 0.9039], ["O", 0.0085, 0.9763, 0.6715], ["Nb", 0.1755, 0.8579, 0.8729], ["O", 0.3285, 0.6618, 0.6652], ["Zr", 0.9959, 0.671, 0.9365], ["O", 0.1163, 0.8803, 0.79], ["Zr", 0.3339, 0.6807, 0.8096], ["Zr", 0.976, 0.6615, 0.8104], ["O", 0.4038, 0.9664, 0.8876], ["O", 0.477, 0.6827, 0.7206], ["O", 0.8881, 0.3185, 0.8423], ["O", 0.6004, 0.1877, 0.8521], ["Zr", 0.0513, 0.4359, 0.7603], ["Zr", 0.2073, 0.0001, 0.6986], ["O", 0.6563, 0.3568, 0.9624], ["Zr", 0.7923, 0.3654, 0.8802], ["O", 0.4187, 0.3983, 0.7167], ["O", 0.7997, 0.5312, 0.9106], ["Nb", 0.5839, 0.4321, 0.9298], ["Zr", 0.1724, 0.4837, 0.929], ["O", 0.6232, 0.015, 0.7298], ["O", 0.3297, 0.1533, 0.6682], ["O", 0.0199, 0.5101, 0.9611], ["O", 0.6273, 0.3096, 0.7244], ["O", 0.3168, 0.1682, 0.964], ["O", 0.9863, 0.8239, 0.8444], ["O", 0.8178, 0.1729, 0.6693], ["O", 0.4449, 0.3374, 0.8519], ["O", 0.2381, 0.499, 0.8451], ["O", 0.7579, 0.1404, 0.893], ["O", 0.4911, 0.5954, 0.8316], ["O", 0.1828, 0.3501, 0.667], ["O", 0.0194, 0.0216, 0.9643], ["O", 0.1894, 0.7293, 0.9099], ["O", 0.5519, 0.1876, 0.7833], ["O", 0.3635, 0.6213, 0.9053], ["O", 0.4907, 0.5091, 0.665], ["Zr", 0.6104, 0.452, 0.6936], ["O", 0.939, 0.5001, 0.7306], ["O", 0.8467, 0.675, 0.9636], ["Zr", 0.0671, 0.3363, 0.8626], ["O", 0.4533, 0.8043, 0.8498], ["O", 0.0204, 0.7972, 0.7148], ["O", 0.1731, 0.3414, 0.9623], ["Nb", 0.512, 0.6748, 0.8712], ["Zr", 0.7348, 0.8073, 0.7783], ["O", 0.8223, 0.4407, 0.7919], ["O", 0.4859, 0.4218, 0.7797], ["O", 0.697, 0.8308, 0.6687], ["Zr", 0.6568, 0.1531, 0.6964], ["O", 0.8858, 0.9624, 0.8027], ["O", 0.6883, 0.8646, 0.9606], ["O", 0.2218, 0.1114, 0.7375], ["O", 0.2602, 0.18, 0.7933], ["O", 0.1467, 0.3104, 0.9043], ["Zr", 0.8289, 0.8112, 0.699], ["O", 0.9972, 0.7941, 0.8999], ["Zr", 0.3949, 0.8279, 0.927], ["O", 0.6023, 0.2792, 0.9052], ["O", 0.3224, 0.6641, 0.9617], ["O", 0.1636, 0.3817, 0.7298], ["O", 0.7965, 0.6609, 0.7881]]}, "structure_after_r2scan": {"lattice_angstrom": [[9.228, 5.328, 0.0], [-9.228, 5.328, 0.0], [0.0, 0.0, 43.538]], "sites_fractional": [["Si", 0.0012, 0.501, 0.6291], ["Si", 0.1679, 0.8288, 0.6296], ["Si", 0.0012, 0.9959, 0.6322], ["Si", 0.1678, 0.3338, 0.63], ["Si", 0.3332, 0.6651, 0.6282], ["Si", 0.3323, 0.1638, 0.6299], ["Si", 0.4959, 0.5009, 0.6271], ["Si", 0.6707, 0.8321, 0.631], ["Si", 0.5002, 0.9994, 0.6299], ["Si", 0.6656, 0.3294, 0.6276], ["Si", 0.8267, 0.6583, 0.6296], ["Si", 0.832, 0.1671, 0.6312], ["C", 0.1667, 0.6654, 0.6143], ["C", 0.3327, 0.9976, 0.6153], ["C", 0.1651, 0.1635, 0.6164], ["C", 0.3311, 0.4987, 0.6133], ["C", 0.5032, 0.8336, 0.6162], ["C", 0.4984, 0.332, 0.6152], ["C", 0.6661, 0.6656, 0.6145], ["C", 0.8365, 0.001, 0.6171], ["C", 0.6662, 0.1641, 0.6146], ["C", 0.8326, 0.4971, 0.6148], ["C", 0.9977, 0.8282, 0.6167], ["C", 0.9991, 0.3324, 0.6162], ["Si", 0.1665, 0.6664, 0.5713], ["Si", 0.3331, 0.9994, 0.5719], ["Si", 0.1658, 0.1657, 0.5724], ["Si", 0.3327, 0.4997, 0.571], ["Si", 0.5012, 0.8337, 0.5722], ["Si", 0.4992, 0.3327, 0.5715], ["Si", 0.6668, 0.667, 0.5715], ["Si", 0.8343, 0.0005, 0.5727], ["Si", 0.6667, 0.1659, 0.5715], ["Si", 0.8334, 0.4997, 0.5715], ["Si", 0.9993, 0.8324, 0.5724], ["Si", 0.9996, 0.333, 0.5722], ["C", 0.1667, 0.5, 0.5573], ["C", 0.3333, 0.8333, 0.5573], ["C", 0.1667, 1.0, 0.5573], ["C", 0.3333, 0.3333, 0.5573], ["C", 0.5, 0.6667, 0.5573], ["C", 0.5, 0.1667, 0.5573], ["C", 0.6667, 0.5, 0.5573], ["C", 0.8333, 0.8333, 0.5573], ["C", 0.6667, 1.0, 0.5573], ["C", 0.8333, 0.3333, 0.5573], ["C", 0.0, 0.6667, 0.5573], ["C", 0.0, 0.1667, 0.5573], ["Si", 0.1667, 0.5, 0.5138], ["Si", 0.3333, 0.8333, 0.5138], ["Si", 0.1667, 1.0, 0.5138], ["Si", 0.3333, 0.3333, 0.5138], ["Si", 0.5, 0.6667, 0.5138], ["Si", 0.5, 0.1667, 0.5138], ["Si", 0.6667, 0.5, 0.5138], ["Si", 0.8333, 0.8333, 0.5138], ["Si", 0.6667, 1.0, 0.5138], ["Si", 0.8333, 0.3333, 0.5138], ["Si", 0.0, 0.6667, 0.5138], ["Si", 0.0, 0.1667, 0.5138], ["C", 0.1667, 0.6667, 0.4993], ["C", 0.3333, 0.0, 0.4993], ["C", 0.1667, 0.1667, 0.4993], ["C", 0.3333, 0.5, 0.4993], ["C", 0.5, 0.8333, 0.4993], ["C", 0.5, 0.3333, 0.4993], ["C", 0.6667, 0.6667, 0.4993], ["C", 0.8333, 0.0, 0.4993], ["C", 0.6667, 0.1667, 0.4993], ["C", 0.8333, 0.5, 0.4993], ["C", 0.0, 0.8333, 0.4993], ["C", 0.0, 0.3333, 0.4993], ["Si", 0.1667, 0.6667, 0.4559], ["Si", 0.3333, 0.0, 0.4559], ["Si", 0.1667, 0.1667, 0.4559], ["Si", 0.3333, 0.5, 0.4559], ["Si", 0.5, 0.8333, 0.4559], ["Si", 0.5, 0.3333, 0.4559], ["Si", 0.6667, 0.6667, 0.4559], ["Si", 0.8333, 0.0, 0.4559], ["Si", 0.6667, 0.1667, 0.4559], ["Si", 0.8333, 0.5, 0.4559], ["Si", 0.0, 0.8333, 0.4559], ["Si", 0.0, 0.3333, 0.4559], ["C", 1.0, 0.5, 0.4416], ["C", 0.1667, 0.8333, 0.4416], ["C", 0.0, 0.0, 0.4416], ["C", 0.1667, 0.3333, 0.4416], ["C", 0.3333, 0.6667, 0.4416], ["C", 0.3333, 0.1667, 0.4416], ["C", 0.5, 0.5, 0.4416], ["C", 0.6667, 0.8333, 0.4416], ["C", 0.5, 1.0, 0.4416], ["C", 0.6667, 0.3333, 0.4416], ["C", 0.8333, 0.6667, 0.4416], ["C", 0.8333, 0.1667, 0.4416], ["Si", 1.0, 0.5, 0.3981], ["Si", 0.1667, 0.8333, 0.3981], ["Si", 0.0, 0.0, 0.3981], ["Si", 0.1667, 0.3333, 0.3981], ["Si", 0.3333, 0.6667, 0.3981], ["Si", 0.3333, 0.1667, 0.3981], ["Si", 0.5, 0.5, 0.3981], ["Si", 0.6667, 0.8333, 0.3981], ["Si", 0.5, 1.0, 0.3981], ["Si", 0.6667, 0.3333, 0.3981], ["Si", 0.8333, 0.6667, 0.3981], ["Si", 0.8333, 0.1667, 0.3981], ["C", 0.1667, 0.6667, 0.3836], ["C", 0.3333, 0.0, 0.3836], ["C", 0.1667, 0.1667, 0.3836], ["C", 0.3333, 0.5, 0.3836], ["C", 0.5, 0.8333, 0.3836], ["C", 0.5, 0.3333, 0.3836], ["C", 0.6667, 0.6667, 0.3836], ["C", 0.8333, 0.0, 0.3836], ["C", 0.6667, 0.1667, 0.3836], ["C", 0.8333, 0.5, 0.3836], ["C", 0.0, 0.8333, 0.3836], ["C", 0.0, 0.3333, 0.3836], ["H", 0.1667, 0.6667, 0.359], ["H", 0.3333, 0.0, 0.359], ["H", 0.1667, 0.1667, 0.359], ["H", 0.3333, 0.5, 0.359], ["H", 0.5, 0.8333, 0.359], ["H", 0.5, 0.3333, 0.359], ["H", 0.6667, 0.6667, 0.359], ["H", 0.8333, 0.0, 0.359], ["H", 0.6667, 0.1667, 0.359], ["H", 0.8333, 0.5, 0.359], ["H", 0.0, 0.8333, 0.359], ["H", 0.0, 0.3333, 0.359], ["Si", 0.0026, 0.5015, 0.9998], ["Si", 0.1658, 0.8345, 0.0006], ["Si", 0.004, 0.0041, 0.0008], ["Si", 0.1684, 0.3344, 0.0005], ["Si", 0.332, 0.6672, 0.9998], ["Si", 0.331, 0.1675, 0.0004], ["Si", 0.5018, 0.5014, 0.0001], ["Si", 0.6703, 0.8382, 0.9986], ["Si", 0.4974, 0.9983, 0.9981], ["Si", 0.6643, 0.3374, 0.9993], ["Si", 0.8352, 0.6706, 0.0008], ["Si", 0.8334, 0.1673, 0.999], ["C", 0.167, 0.6674, 0.0147], ["C", 0.3341, 0.0008, 0.0138], ["C", 0.1676, 0.1701, 0.0157], ["C", 0.3347, 0.5021, 0.0138], ["C", 0.5008, 0.8338, 0.0132], ["C", 0.4991, 0.3345, 0.0148], ["C", 0.6675, 0.6701, 0.0137], ["C", 0.8344, 0.0026, 0.0141], ["C", 0.6655, 0.1678, 0.0121], ["C", 0.8348, 0.5011, 0.0138], ["C", 0.0009, 0.8361, 0.0152], ["C", 0.9998, 0.3339, 0.0134], ["Si", 0.1666, 0.6667, 0.0579], ["Si", 0.3337, 0.0, 0.0575], ["Si", 0.1668, 0.1674, 0.0583], ["Si", 0.3337, 0.5003, 0.0576], ["Si", 0.5001, 0.8333, 0.0572], ["Si", 0.4997, 0.3334, 0.0578], ["Si", 0.6667, 0.6677, 0.0575], ["Si", 0.8333, 0.0004, 0.0576], ["Si", 0.666, 0.1666, 0.0569], ["Si", 0.8338, 0.5, 0.0575], ["Si", 0.0002, 0.8339, 0.0581], ["Si", 0.9996, 0.333, 0.0575], ["C", 0.1667, 0.5, 0.0722], ["C", 0.3333, 0.8333, 0.0722], ["C", 0.1667, 1.0, 0.0722], ["C", 0.3333, 0.3333, 0.0722], ["C", 0.5, 0.6667, 0.0722], ["C", 0.5, 0.1667, 0.0722], ["C", 0.6667, 0.5, 0.0722], ["C", 0.8333, 0.8333, 0.0722], ["C", 0.6667, 1.0, 0.0722], ["C", 0.8333, 0.3333, 0.0722], ["C", 0.0, 0.6667, 0.0722], ["C", 0.0, 0.1667, 0.0722], ["Si", 0.1667, 0.5, 0.1157], ["Si", 0.3333, 0.8333, 0.1157], ["Si", 0.1667, 1.0, 0.1157], ["Si", 0.3333, 0.3333, 0.1157], ["Si", 0.5, 0.6667, 0.1157], ["Si", 0.5, 0.1667, 0.1157], ["Si", 0.6667, 0.5, 0.1157], ["Si", 0.8333, 0.8333, 0.1157], ["Si", 0.6667, 1.0, 0.1157], ["Si", 0.8333, 0.3333, 0.1157], ["Si", 0.0, 0.6667, 0.1157], ["Si", 0.0, 0.1667, 0.1157], ["C", 0.1667, 0.6667, 0.1301], ["C", 0.3333, 0.0, 0.1301], ["C", 0.1667, 0.1667, 0.1301], ["C", 0.3333, 0.5, 0.1301], ["C", 0.5, 0.8333, 0.1301], ["C", 0.5, 0.3333, 0.1301], ["C", 0.6667, 0.6667, 0.1301], ["C", 0.8333, 0.0, 0.1301], ["C", 0.6667, 0.1667, 0.1301], ["C", 0.8333, 0.5, 0.1301], ["C", 0.0, 0.8333, 0.1301], ["C", 0.0, 0.3333, 0.1301], ["Si", 0.1667, 0.6667, 0.1735], ["Si", 0.3333, 0.0, 0.1735], ["Si", 0.1667, 0.1667, 0.1735], ["Si", 0.3333, 0.5, 0.1735], ["Si", 0.5, 0.8333, 0.1735], ["Si", 0.5, 0.3333, 0.1735], ["Si", 0.6667, 0.6667, 0.1735], ["Si", 0.8333, 0.0, 0.1735], ["Si", 0.6667, 0.1667, 0.1735], ["Si", 0.8333, 0.5, 0.1735], ["Si", 0.0, 0.8333, 0.1735], ["Si", 0.0, 0.3333, 0.1735], ["C", 1.0, 0.5, 0.1878], ["C", 0.1667, 0.8333, 0.1878], ["C", 0.0, 0.0, 0.1878], ["C", 0.1667, 0.3333, 0.1878], ["C", 0.3333, 0.6667, 0.1878], ["C", 0.3333, 0.1667, 0.1878], ["C", 0.5, 0.5, 0.1878], ["C", 0.6667, 0.8333, 0.1878], ["C", 0.5, 1.0, 0.1878], ["C", 0.6667, 0.3333, 0.1878], ["C", 0.8333, 0.6667, 0.1878], ["C", 0.8333, 0.1667, 0.1878], ["Si", 1.0, 0.5, 0.2313], ["Si", 0.1667, 0.8333, 0.2313], ["Si", 0.0, 0.0, 0.2313], ["Si", 0.1667, 0.3333, 0.2313], ["Si", 0.3333, 0.6667, 0.2313], ["Si", 0.3333, 0.1667, 0.2313], ["Si", 0.5, 0.5, 0.2313], ["Si", 0.6667, 0.8333, 0.2313], ["Si", 0.5, 1.0, 0.2313], ["Si", 0.6667, 0.3333, 0.2313], ["Si", 0.8333, 0.6667, 0.2313], ["Si", 0.8333, 0.1667, 0.2313], ["C", 0.1667, 0.6667, 0.2458], ["C", 0.3333, 0.0, 0.2458], ["C", 0.1667, 0.1667, 0.2458], ["C", 0.3333, 0.5, 0.2458], ["C", 0.5, 0.8333, 0.2458], ["C", 0.5, 0.3333, 0.2458], ["C", 0.6667, 0.6667, 0.2458], ["C", 0.8333, 0.0, 0.2458], ["C", 0.6667, 0.1667, 0.2458], ["C", 0.8333, 0.5, 0.2458], ["C", 0.0, 0.8333, 0.2458], ["C", 0.0, 0.3333, 0.2458], ["H", 0.1667, 0.6667, 0.2704], ["H", 0.3333, 0.0, 0.2704], ["H", 0.1667, 0.1667, 0.2704], ["H", 0.3333, 0.5, 0.2704], ["H", 0.5, 0.8333, 0.2704], ["H", 0.5, 0.3333, 0.2704], ["H", 0.6667, 0.6667, 0.2704], ["H", 0.8333, 0.0, 0.2704], ["H", 0.6667, 0.1667, 0.2704], ["H", 0.8333, 0.5, 0.2704], ["H", 0.0, 0.8333, 0.2704], ["H", 0.0, 0.3333, 0.2704], ["Zr", 0.7345, 0.2173, 0.8038], ["O", 0.8026, 0.6348, 0.668], ["O", 0.7053, 0.7976, 0.863], ["O", 0.1732, 0.8235, 0.6677], ["O", 0.1558, 0.7205, 0.8438], ["Zr", 0.4435, 0.8256, 0.7397], ["O", 0.1109, 0.5985, 0.7912], ["O", 0.1556, 0.8204, 0.9632], ["O", 0.5965, 0.5788, 0.8971], ["Zr", 0.3203, 0.5144, 0.6949], ["O", 0.5152, 0.7542, 0.7808], ["O", 0.9933, 0.4339, 0.8982], ["O", 0.7117, 0.5937, 0.7265], ["O", 0.2095, 0.044, 0.9013], ["Zr", 0.6649, 0.4402, 0.7636], ["O", 0.1221, 0.204, 0.8403], ["O", 0.2176, 0.6577, 0.7217], ["O", 0.257, 0.017, 0.8455], ["O", 0.3353, 0.9553, 0.7284], ["O", 0.8073, 0.8856, 0.7376], ["O", 0.6799, 0.0244, 0.8268], ["O", 0.8955, 0.2462, 0.7756], ["O", 0.6614, 0.3248, 0.6656], ["Zr", 0.2867, 0.314, 0.752], ["O", 0.3929, 0.3138, 0.9143], ["O", 0.8333, 0.16, 0.9605], ["O", 0.3552, 0.8572, 0.7836], ["O", 0.0059, 0.5202, 0.667], ["Zr", 0.8069, 0.6852, 0.876], ["Zr", 0.3298, 0.3708, 0.8211], ["Zr", 0.321, 0.0225, 0.7719], ["Zr", 0.1663, 0.1526, 0.9331], ["O", 0.4877, 0.9773, 0.9601], ["Zr", 0.407, 0.1778, 0.8796], ["O", 0.9164, 0.0187, 0.9117], ["Zr", 0.0717, 0.0105, 0.818], ["O", 0.5127, 0.5018, 0.9622], ["O", 0.2472, 0.454, 0.7848], ["Nb", 0.0569, 0.6431, 0.7018], ["O", 0.8236, 0.5376, 0.8504], ["Nb", 0.7666, 0.0139, 0.9295], ["O", 0.5065, 0.0137, 0.6676], ["Nb", 0.5925, 0.0084, 0.8639], ["O", 0.5799, 0.8773, 0.9039], ["O", 0.0072, 0.9753, 0.671], ["Nb", 0.1697, 0.8533, 0.8729], ["O", 0.3273, 0.6588, 0.665], ["Zr", 0.9928, 0.6698, 0.9369], ["O", 0.1103, 0.8754, 0.79], ["Zr", 0.3285, 0.6772, 0.8098], ["Zr", 0.9693, 0.6569, 0.8101], ["O", 0.3981, 0.9627, 0.8872], ["O", 0.4757, 0.6807, 0.7202], ["O", 0.8819, 0.3145, 0.8424], ["O", 0.5936, 0.183, 0.8519], ["Zr", 0.048, 0.4331, 0.7601], ["Zr", 0.2064, 0.9989, 0.698], ["O", 0.6537, 0.3522, 0.962], ["Zr", 0.7881, 0.3625, 0.8804], ["O", 0.4159, 0.3936, 0.7166], ["O", 0.7948, 0.5287, 0.9106], ["Nb", 0.5808, 0.4277, 0.9301], ["Zr", 0.1673, 0.4792, 0.9293], ["O", 0.6176, 0.0103, 0.7292], ["O", 0.3284, 0.152, 0.6678], ["O", 0.0162, 0.5078, 0.9609], ["O", 0.6252, 0.3081, 0.7243], ["O", 0.3166, 0.1668, 0.9636], ["O", 0.9802, 0.8194, 0.8444], ["O", 0.816, 0.1712, 0.6689], ["O", 0.4391, 0.3312, 0.8509], ["O", 0.2253, 0.49, 0.8443], ["O", 0.7517, 0.1355, 0.8925], ["O", 0.4798, 0.5896, 0.8322], ["O", 0.1818, 0.3483, 0.6667], ["O", 0.0183, 0.018, 0.9639], ["O", 0.1849, 0.7262, 0.9097], ["O", 0.5479, 0.1841, 0.7828], ["O", 0.3557, 0.6175, 0.9047], ["O", 0.4894, 0.5065, 0.6649], ["Zr", 0.6085, 0.4493, 0.6934], ["O", 0.9373, 0.4964, 0.7298], ["O", 0.8435, 0.6726, 0.9634], ["Zr", 0.0588, 0.3279, 0.8629], ["O", 0.4478, 0.8006, 0.8497], ["O", 0.0183, 0.795, 0.7139], ["O", 0.1709, 0.339, 0.9622], ["Nb", 0.5074, 0.6718, 0.8717], ["Zr", 0.7298, 0.8034, 0.7775], ["O", 0.8161, 0.4371, 0.7919], ["O", 0.4792, 0.417, 0.7797], ["O", 0.6956, 0.8293, 0.6682], ["Zr", 0.6558, 0.1512, 0.696], ["O", 0.881, 0.9587, 0.8017], ["O", 0.6845, 0.8601, 0.9605], ["O", 0.2192, 0.108, 0.737], ["O", 0.2518, 0.1744, 0.7929], ["O", 0.1402, 0.3052, 0.9045], ["Zr", 0.8266, 0.8095, 0.6983], ["O", 0.9932, 0.7901, 0.8999], ["Zr", 0.3891, 0.8251, 0.9276], ["O", 0.5976, 0.2756, 0.9048], ["O", 0.3198, 0.6609, 0.9615], ["O", 0.1605, 0.379, 0.7295], ["O", 0.7922, 0.6573, 0.7874]]}, "definitions": "The barrier for holes is the channel's valence edge less the insulator's, and that for electrons is the insulator's conduction edge less the channel's. By our own rule, the glass's valence edge passes over one filled level for every 20 anions, which in oxides usually puts it 0.2 to 0.7 eV under the highest, and with nitrogen can put it further. Its conduction edge passes over up to as many empty levels that are spread over fewer than ten atoms.", "run_times": ["r²SCAN and HSE06 on the channel's crystal (8 atoms): 8 s on 16 vCPUs (Intel Xeon).", "melt, quench and vibrations of the glass with PET-MAD, 6 runs (93 atoms): 754 to 887 s each on 4 vCPUs (Intel Xeon).", "r²SCAN relaxation of the glass in the DFT code, 6 runs (93 atoms): 118 to 529 s each on 16 vCPUs (AMD EPYC, Intel Xeon).", "levels of the glass in the DFT code, once with HSE06 and twice with dielectric-dependent PBE0, 6 runs (93 atoms): 171 to 803 s each on 16 vCPUs (AMD EPYC, Intel Xeon).", "melt and quench of the insulator on the channel with PET-MAD, 10 runs (273 atoms): 544 to 1,616 s each on 16 vCPUs (AMD EPYC, Intel Xeon).", "r²SCAN relaxation of the stack in the DFT code, 10 runs (369 atoms): 188 to 646 s each on 16 vCPUs (AMD EPYC, Intel Xeon)."]}